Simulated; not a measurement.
{"formula": "Fe6Zn2Ga", "space_group": "C2/m", "property": "Bader charges", "method": {"name": "r²SCAN, with Bader's analysis of the density", "program": "our DFT code", "known_error": "In our tests on over 100 crystals, our DFT code's and VASP's mean charges of an element differed by 0.01 e in the median, and by about 0.3 e at most, in perchlorates, where our DFT code's match a calculation with all the electrons."}, "notes": ["A Bader charge is not an oxidation state: in a salt it's usually smaller, and in an alloy it also counts how the atoms share the space.", "Our own script averages the atoms' charges, and gives any maximum of the density on a bond between two like atoms of a non-metal or metalloid to those atoms.", "Electrons between the atoms, as in an electride, count as an atom's unless the density has a maximum there.", "The remaining notes are on the crystal's structure and ground state.", "r²SCAN puts the magnetic metals Cr, Fe and Co too low in energy beside many of their compounds, so one that has been made can seem unstable, most of all where that element is among its competing phases.", "r²SCAN can give a metal moments that are too large, or that the real one lacks, and can choose the wrong order."], "values": {"mean_charges_e": {"Fe": 0.04, "Zn": -0.06, "Ga": -0.1}, "mean_basin_volumes_Å3": {"Fe": 12.2, "Zn": 12.4, "Ga": 13.5}}, "structure": {"cell": {"a": 4.46, "b": 13.061, "c": 4.315, "beta": 117.57}, "sites": [["Fe", "4i", 0.3483, 0, 0.1732], ["Fe", "8j", 0.1592, 0.3328, 0.3348], ["Zn", "4g", 0, 0.1651, 0], ["Ga", "2c", 0, 0, 0.5]], "relaxed_in": "r²SCAN", "starting_structure": "a calculated one from the Alexandria database"}, "ground_state": {"method": "r²SCAN", "program": "our DFT code", "energy_above_hull_meV_per_atom": 88, "magnetic_order": "ferromagnetic"}, "run_times": {"this_property": ["Our DFT code, r²SCAN single point with Bader charges (9 atoms, 864 k-points, spin-polarised): 1.8 min on 16 vCPUs (Intel Xeon)."]}}